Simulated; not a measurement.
{"formula": "PdSe", "space_group": "P4_2/m", "property": "electric field gradients and quadrupole couplings", "method": {"name": "r²SCAN", "program": "dft", "known_error": "In our tests on 74 crystals, 83 quadrupole couplings of various elements lay typically 10% from the measured ones, and within 25% four times in five, though small ones can be far off."}, "notes": ["The gradients are for atoms at rest. Vzz is the tensor's principal value of largest size. A site's number counts its element's sites in the structure's order."], "caution": "Some of these results are doubtful; see the notes after them.", "structure": {"cell": {"a": 6.789, "c": 6.96}, "sites": [["Pd", "2c", 0, 0.5, 0], ["Pd", "2e", 0, 0, 0.25], ["Pd", "4j", 0.4684, 0.26, 0], ["Se", "8k", 0.1934, 0.3077, 0.229]], "relaxed_in": "r²SCAN", "starting_structure": "a calculated one from the Materials Project"}, "values": {"sites": {"Pd1": {"Vzz_1e21_V_per_m2": null}, "Pd2": {"Vzz_1e21_V_per_m2": null}, "Pd3": {"Vzz_1e21_V_per_m2": null}, "Se": {"Vzz_1e21_V_per_m2": -9.09, "asymmetry": 0.41, "Vzz_axis": "at 22° to its shortest bond (to Pd)"}}}, "ground_state": {"method": "r²SCAN", "program": "dft", "energy_above_hull_meV_per_atom": 0, "magnetic_order": "none"}, "notes_on_the_results": {"notes": ["In 10²¹ V/m², Vzz comes out as +3.14 (asymmetry 0.65) at Pd1, −5.05 (asymmetry 0.00) at Pd2 and −5.73 (asymmetry 0.06) at Pd3. That isn't given as a value, since it's what is left of large parts that cancel, on which our codes have disagreed.", "By Löwdin's projections, Se's p orbital along the axis of Vzz holds 1.51 electrons, and the two across it 1.43 each on average. These counts move charge from anions to cations, so they compare only between sites with like neighbours, and to about 0.03 electron. So small an imbalance says little about the gradient.", "The remaining notes are on the crystal's structure and ground state.", "The ground state's bands, in r²SCAN, touch or overlap only slightly, and that functional can close a real gap."]}, "run_times": {"this_property": ["r²SCAN single point with electric field gradients, 2 runs (16 atoms): 9 s (250 k-points) and 13 s (588 k-points) on 16 vCPUs (AMD EPYC).", "r²SCAN single point (16 atoms, 250 k-points): 16 s on 16 vCPUs (AMD EPYC).", "Together these used 10 vCPU-minutes."]}}